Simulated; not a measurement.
{"formula": "MnPaSeS2", "space_group": "P2_1/m", "property": "effective masses", "method": {"name": "r²SCAN without spin–orbit coupling or phonons, as the bare bands' conductivity masses, averaged over each edge's carriers at 300 K", "program": "The DFT code and BoltzTraP2 26.3.1"}, "notes": ["A carrier's mass is the harmonic mean over directions.", "The distance to the next band is the least at one k-point, among the states within 0.1 eV of the edge.", "The moments are held in their order, which a real crystal may have lost at 300 K. Another order, even of nearly the same energy, can halve or double a heavy mass.", "Values are capped at 50 mₑ. A heavier mass is only rough, and the interpolation's noise can make it far too light.", "In reality an actinide's 5f bands are much changed by spin–orbit coupling and by correlation, which are left out, so the figures for any edge that is made of them are only a rough guide.", "The remaining notes are on the crystal's structure and ground state.", "Few compounds of Pa have been made, so a missing competing phase is likelier than usual.", "A partly filled 5f shell has several states in r²SCAN, and a calculation can end in one that is up to 0.1 eV per atom above the lowest, with another gap and another ranking of the magnetic orders.", "r²SCAN puts the filled 5f levels of protactinium too high and the empty ones too low, so the real gap may be much wider than r²SCAN's.", "r²SCAN can choose the wrong magnetic order, or give one to a crystal that really has none."], "caution": "Some of these results are doubtful; see the notes after them.", "values": {"electron_mass_mₑ": 14, "electron_masses_by_direction_mₑ": {"along b": 6.2, "along c": 21, "normal to the bc plane": "over 50"}, "electron_density_of_states_mass_mₑ": 13, "effective_density_of_conduction_states_at_300_K_per_cm3": 1.1e+21, "distance_to_the_next_conduction_band_of_its_spin_eV": 0.0, "hole_mass_mₑ": 2.9, "hole_masses_by_direction_mₑ": {"along b": 1.9, "along c": 2.1, "normal to the bc plane": 37}, "hole_density_of_states_mass_mₑ": 2.8, "effective_density_of_valence_states_at_300_K_per_cm3": 1.1e+20, "distance_to_the_next_valence_band_of_its_spin_eV": 0.26}, "structure": {"cell": {"a": 7.373, "b": 3.808, "c": 8.418, "beta": 111.22}, "sites": [["Mn", "2e", 0.1947, 0.25, 0.181], ["Pa", "2e", 0.7663, 0.25, 0.2744], ["Se", "2e", 0.5645, 0.25, 0.8478], ["S", "2e", 0.0631, 0.25, 0.8613], ["S", "2e", 0.1843, 0.25, 0.4744]], "relaxed_in": "r²SCAN", "starting_structure": "a calculated one from the Alexandria database"}, "ground_state": {"method": "r²SCAN", "program": "dft", "energy_above_hull_meV_per_atom": 53, "magnetic_order": "antiferromagnetic"}, "notes_on_the_results": {"notes": ["Electrons: 6.25 mₑ along b, 21.4 along c and 130 normal to the bc plane, with a harmonic mean of 14.0. Their density-of-states mass, with all bands and valleys, is 12.7 mₑ. At the edge's own wavevector, the next band of its spin lies 0.06 eV higher. Among the states within 0.1 eV of the edge, that vertical distance falls to zero.", "The gap of these bands, 0.30 eV, is well under HSE06's, 1.04, so their edges may be other states than the real ones, or have other shapes.", "The real crystal may be a metal, without these band edges.", "The magnetic cell is twice as large as the crystal's primitive cell. That folds the bands, so the next band can be the same one, brought from another wavevector.", "The remaining notes are on the crystal's structure and ground state.", "The ground state's moments on protactinium are the spins alone, without the orbital moments that spin–orbit coupling brings. The real moments on protactinium, and their order, may be quite different, or they may vanish."], "on_the_method": {"known_error": "We have no test on magnets or on bands as narrow as its electrons', whose masses depend strongly on the functional, and whose real carriers often hop as small polarons."}}, "run_times": {"this_property": ["r²SCAN single point with band energies, 6 runs (20 atoms, 120 k-points, spin-polarised): from 47 s (bands at 39 k-points) to 4.0 min (bands at 320 k-points) on 16 vCPUs (Intel Xeon), summing to 11 min.", "BoltzTraP2, band interpolation and Boltzmann transport (20 atoms, 26 bands, 292 irreducible k-points): 9 s on 4 vCPUs (AMD EPYC).", "Together these used 2.9 vCPU-hours."]}}